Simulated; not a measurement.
{"formula": "C15H11NO4", "space_group": "P-1", "property": "relaxed structure and formation energy", "method": {"name": "r²SCAN+rVV10", "program": "dft", "known_error": "On molecular and organic crystals with hydrogen in our tests, none with a Hubbard U, it put 14 formation energies 0.1 eV per atom below their measured enthalpies, and made volumes 5% too small, on average. Its competing phases and elements may have used any of our builds. Put on one zero, their energies agreed within 0.13 meV per atom in nine of ten, but about one magnetic run in fifty ended in another state."}, "notes": ["The hull is built from a list of measured and predicted phases of these elements, in the same method. Most of those were relaxed by a learned potential and then loosely by DFT, which in a few left the potential's cell as it was.", "The formation energy leaves out zero-point energy, which matters with so much hydrogen.", "The cohesive energy is relative to free atoms, and not to free molecules.", "An organic compound can lie far above the hull and still keep, since its bonds change only over high barriers.", "The groups are judged by their atoms' distances, and leave out bonds to metals.", "A label such as C1 counts that element's sites, in the structure's order.", "The formation energy is relative to graphite, H₂ molecules, O₂ molecules and N₂ molecules.", "Our list of phases has no other structure of this formula, so none was compared.", "In a crystal of molecules, the gap in r²SCAN+rVV10 was typically 35 to 45% narrower than by G₀W₀ in our tests."], "values": {"formation_energy_eV_per_atom": -0.237, "energy_above_hull_meV_per_atom": 225, "cohesive_energy_eV_per_atom": 5.32, "band_gap_eV": 2.89, "gap_is_direct": true, "least_direct_gap_eV": 2.89, "density_g_per_cm3": 1.58, "volume_Å3_per_atom": 9.11, "magnetic_order": "none", "covalent_groups_of_non_metals_per_formula_unit": {"C15H11NO4": 1}, "dimensions_of_bonding": 0, "is_polar": false, "nearest_neighbours_Å": {"H–O": 0.99, "C–H": 1.08, "C–O": 1.21, "C–N": 1.36, "C–C": 1.39}, "neighbours": {"C1, C2, C3, C4, C5, C7, C10 and C13": "1 H at 1.08 Å and 2 C at 1.39 to 1.40 Å (C–C–C 119 to 121°)", "C6": "2 H at 1.09 Å (108° apart), 1 N at 1.46 Å and 1 C at 1.51 Å (N–C–C 115°)", "C8": "2 O at 1.21 and 1.33 Å (124° apart) and 1 C at 1.51 Å", "C9": "3 C (2 at 1.40 and 1 at 1.48 Å)", "C11 and C14": "1 O at 1.38 to 1.39 Å and 2 C at 1.39 to 1.40 Å", "C12": "2 C at 1.39 and 1.40 Å and 1 N at 1.42 Å", "C15": "1 O at 1.24 Å, 1 N at 1.36 Å and 1 C at 1.48 Å", "H1, H2, H3, H4, H5, H6, H7, H8, H9 and H11": "1 C at 1.08 to 1.09 Å", "H10": "1 O at 0.99 Å, facing 1 O at 1.68 Å (O–H···O 174°)", "O1 and O3": "1 C at 1.21 to 1.24 Å", "O2": "1 H at 0.99 Å and 1 C at 1.33 Å", "O4": "2 C at 1.38 and 1.39 Å (115° apart)", "N": "3 C (1 at 1.36, 1 at 1.42 and 1 at 1.46 Å)"}, "lowest_mixture_of_other_formulas": [{"formula": "C", "share_of_atoms": 0.484}, {"formula": "H2O", "space_group": "R-3", "share_of_atoms": 0.29, "formation_energy_eV_per_atom": -1.067, "structure_is_from": "the Materials Project"}, {"formula": "NH3·H2O", "space_group": "Pbca", "share_of_atoms": 0.226, "formation_energy_eV_per_atom": -0.675}], "energy_above_that_mixture_meV_per_atom": 225}, "structure": {"cell": {"a": 7.452, "b": 8.137, "c": 10.425, "alpha": 67.84, "beta": 79.98, "gamma": 75.67}, "sites": [["C", "2i", 0.0377, 0.4423, 0.204], ["C", "2i", 0.0503, 0.5275, 0.2948], ["C", "2i", 0.1105, 0.3845, 0.6507], ["C", "2i", 0.1342, 0.5518, 0.8337], ["C", "2i", 0.2035, 0.0373, 0.989], ["C", "2i", 0.2343, 0.8341, 0.427], ["C", "2i", 0.2391, 0.9903, 0.1259], ["C", "2i", 0.2614, 0.9827, 0.4712], ["C", "2i", 0.2852, 0.3769, 0.6872], ["C", "2i", 0.285, 0.9229, 0.9149], ["C", "2i", 0.2942, 0.4595, 0.7808], ["C", "2i", 0.3553, 0.8264, 0.1923], ["C", "2i", 0.4011, 0.7597, 0.98], ["C", "2i", 0.4334, 0.7116, 0.1176], ["C", "2i", 0.4498, 0.302, 0.6098], ["H", "2i", 0.1055, 0.3202, 0.5778], ["H", "2i", 0.1051, 0.8808, 0.3771], ["H", "2i", 0.1632, 0.3714, 0.1624], ["H", "2i", 0.1105, 0.1639, 0.9405], ["H", "2i", 0.1471, 0.6183, 0.9033], ["H", "2i", 0.1846, 0.5206, 0.3251], ["H", "2i", 0.1763, 0.0811, 0.1823], ["H", "2i", 0.2174, 0.7191, 0.5219], ["H", "2i", 0.2585, 0.9592, 0.8076], ["H", "2i", 0.3863, 0.1782, 0.4197], ["H", "2i", 0.4653, 0.6666, 0.9257], ["O", "2i", 0.1862, 1.0014, 0.5793], ["O", "2i", 0.3684, 0.0902, 0.3801], ["O", "2i", 0.4386, 0.3145, 0.4889], ["O", "2i", 0.4621, 0.4593, 0.8187], ["N", "2i", 0.3849, 0.7771, 0.3338]], "relaxed_in": "r²SCAN+rVV10", "before_relaxation": {"source": "a measured one from the Crystallography Open Database", "space_group": "P-1", "cell": {"a": 7.553, "b": 8.305, "c": 10.514, "alpha": 68.89, "beta": 80.78, "gamma": 75.12}, "sites": [["C", "2i", 0.0306, 0.4473, 0.2036], ["C", "2i", 0.045, 0.5315, 0.2924], ["C", "2i", 0.113, 0.3827, 0.6525], ["C", "2i", 0.139, 0.5472, 0.8332], ["C", "2i", 0.2124, 0.0332, 0.9902], ["C", "2i", 0.236, 0.8355, 0.4246], ["C", "2i", 0.2475, 0.9889, 0.1249], ["C", "2i", 0.2596, 0.9803, 0.4711], ["C", "2i", 0.2865, 0.3761, 0.6867], ["C", "2i", 0.2895, 0.919, 0.9182], ["C", "2i", 0.2967, 0.4584, 0.7791], ["C", "2i", 0.3581, 0.8261, 0.1918], ["C", "2i", 0.4016, 0.7574, 0.9828], ["C", "2i", 0.4324, 0.7116, 0.1189], ["C", "2i", 0.4492, 0.2995, 0.61], ["H", "2i", 0.115, 0.325, 0.5876], ["H", "2i", 0.122, 0.878, 0.3754], ["H", "2i", 0.138, 0.385, 0.1693], ["H", "2i", 0.14, 0.149, 0.943], ["H", "2i", 0.149, 0.608, 0.8922], ["H", "2i", 0.165, 0.525, 0.3233], ["H", "2i", 0.197, 0.065, 0.1778], ["H", "2i", 0.227, 0.736, 0.5084], ["H", "2i", 0.27, 0.95, 0.8219], ["H", "2i", 0.377, 0.167, 0.4174], ["H", "2i", 0.453, 0.679, 0.94], ["O", "2i", 0.1871, 0.9998, 0.5775], ["O", "2i", 0.3615, 0.0872, 0.3814], ["O", "2i", 0.4367, 0.3117, 0.4905], ["O", "2i", 0.4653, 0.4579, 0.816], ["N", "2i", 0.3869, 0.7783, 0.3332]]}}, "measured": ["Measured at 150 K: a = 7.553 Å, b = 8.305 Å, c = 10.514 Å, α = 68.89°, β = 80.78° and γ = 75.12° (Altamura et al., New Journal of Chemistry, 2008; COD 7051958). The relaxed volume is 4.7% smaller. In the measured cell, the relaxed fractional coordinates put every atom but H within 0.07 Å of its measured place, and every H within 0.23 Å. A measured place of H is often rough, above all where it was found with X-rays, which hardly see H and put it too near the atom that it is bonded to."], "notes_on_the_results": {"notes": ["DFT reaches this structure both by itself and after a learned potential has taken the relaxation's first steps. No distortion of lower symmetry was looked for, except any that an order of spins or orbitals brings, so the crystal may be unstable against one.", "The strongest bonds, judged by their lengths, form separate C₁₅H₁₁O₄N groups, and the shortest contact between those is H–O at 1.68 Å. Between atoms other than H it is O–O at 2.67 Å.", "No moments survive from a start with parallel spins.", "The band gap is direct, at the zone-boundary point k = (0.5, 0.5, 0.5). The valence bands are as high at the zone-boundary point k = (0.5, 0, 0), to within 0.01 eV. Here k is in the reciprocal axes of the conventional cell."]}, "run_times": {"relaxation_and_ground_state": ["The learned potential PET-MAD, first guess at the structure, which DFT may not use (62 atoms): 56 s on 4 vCPUs (AMD EPYC).", "r²SCAN+rVV10 single point, 2 runs (62 atoms, 18 k-points, spin-polarised): 8 to 12 s each on 16 vCPUs (AMD EPYC).", "r²SCAN+rVV10 relaxation, 3 runs (62 atoms): from 17 s (12 k-points, 15 steps) to 42 s (18 k-points, 14 steps) on 16 vCPUs, summing to 86 s.", "r²SCAN+rVV10 single point with band energies, 3 runs (62 atoms, 18 k-points): from 14 s (bands at 45 k-points) to 39 s (bands at 94 k-points) on 16 vCPUs, summing to 87 s.", "Together these used 55 vCPU-minutes."]}}